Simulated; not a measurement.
{"formula": "SrCaYRuO6", "space_group": "Pc", "property": "phonon spectrum", "method": {"name": "harmonic phonons by finite displacements in r²SCAN", "program": "The DFT code for the forces and phonopy 4.13 for the interpolation, with our own scripts for the force constants and sums", "known_error": "In our tests of r²SCAN on magnetic insulators, mostly with a U, the highest optical frequency at Γ, without any longitudinal shift, was typically 1% from the measured one and at worst 35% (17 crystals), and the entropy, which lacks the spins' part, up to 22% too low (4)."}, "notes": ["The force constants are from frozen waves at 8 distinct wavevectors, on a superlattice that is at least 11 Å across.", "The LO–TO splitting is from Born charges and ε∞ found by perturbation theory with PBEsol+U, on the crystal as relaxed in PBEsol+U, with a U of 3.5 eV on Ru, so the longitudinal modes and the highest frequency are less sure than the rest.", "The optical frequencies at Γ are without the shift of the longitudinal modes.", "The sums over the modes are given whether or not the crystal survives to each temperature, and leave out anharmonicity, thermal expansion and the spins' part.", "An instability between the calculated wavevectors could be missed, as could a weak one to a uniform strain.", "The Debye temperature is that of a Debye spectrum with the same mean frequency, and can lie far from the usual one, which rests on the sound waves.", "The dispersion's lines are in the reciprocal axes of the conventional cell, and run from Γ up to the wave that doubles the primitive cell. A point with * is interpolated, which is least sure for the lowest branches, and can make a real mode imaginary. At ζ = 0 the longitudinal modes have their shift for that direction.", "Wavevectors q are in the reciprocal axes of the conventional cell.", "The remaining notes are on the crystal's structure and ground state.", "r²SCAN can choose the wrong magnetic order, or give one to a crystal that really has none."], "caution": "The crystal's structure or ground state is in some doubt; see the notes after the results.", "values": {"has_imaginary_modes": false, "highest_frequency_cm-1": 747, "optical_frequencies_at_gamma_cm-1": [93, 106, 113, 113, 127, 134, 143, 146, 151, 153, 161, 161, 165, 170, 184, 193, 206, 214, 217, 222, 228, 234, 236, 243, 248, 271, 278, 282, 286, 296, 300, 327, 340, 358, 358, 365, 368, 378, 401, 401, 409, 410, 411, 437, 440, 503, 511, 521, 529, 534, 549, 555, 563, 567, 680, 728, 746], "highest_longitudinal_frequency_at_gamma_cm-1": 747, "frequencies_at_zone_boundary_cm-1": {"q = (0, 0, 1/2)": [62, 62, 71, 71, 113, 113, 124, 124, 135, 135, 150, 150, 158, 158, 170, 170, 185, 185, 199, 199, 214, 214, 221, 221, 241, 241, 250, 250, 271, 271, 290, 290, 300, 300, 336, 336, 355, 355, 370, 370, 398, 398, 409, 409, 427, 427, 436, 436, 512, 512, 533, 533, 546, 546, 565, 565, 697, 697, 738, 738], "q = (1/2, 0, 0)": [72, 77, 83, 93, 107, 112, 116, 123, 132, 138, 141, 141, 163, 167, 171, 173, 189, 198, 199, 206, 207, 207, 218, 226, 236, 240, 253, 256, 267, 275, 278, 282, 312, 318, 335, 343, 361, 362, 370, 378, 380, 382, 393, 395, 442, 444, 450, 453, 529, 530, 538, 540, 547, 549, 551, 557, 719, 720, 731, 732], "q = (0, 1/2, 1/2)": [79, 79, 93, 93, 98, 98, 122, 122, 132, 132, 149, 149, 169, 169, 181, 181, 195, 195, 203, 203, 209, 209, 229, 229, 234, 234, 252, 252, 268, 268, 280, 280, 314, 314, 340, 340, 368, 368, 374, 374, 387, 387, 397, 397, 437, 437, 438, 438, 529, 529, 538, 538, 551, 551, 561, 561, 714, 714, 734, 734], "q = (1/2, 1/2, 0)": [79, 85, 95, 103, 107, 108, 117, 118, 125, 130, 137, 143, 150, 150, 162, 167, 175, 185, 195, 196, 212, 216, 223, 228, 240, 241, 246, 251, 266, 267, 299, 309, 315, 327, 336, 336, 347, 359, 372, 379, 379, 386, 393, 398, 431, 431, 453, 453, 521, 521, 535, 539, 552, 554, 557, 560, 694, 699, 716, 727], "q = (1/2, 1/2, 1/2)": [81, 81, 88, 88, 111, 111, 118, 118, 131, 131, 140, 140, 150, 150, 153, 153, 183, 183, 207, 207, 210, 210, 222, 222, 230, 230, 252, 252, 277, 277, 288, 288, 311, 311, 338, 338, 351, 351, 373, 373, 392, 392, 404, 404, 439, 439, 442, 442, 517, 517, 524, 524, 551, 551, 565, 565, 682, 682, 725, 725], "q = (0, 1/2, 0)": [85, 87, 92, 98, 103, 112, 112, 118, 132, 134, 136, 147, 153, 158, 179, 183, 185, 191, 191, 194, 212, 215, 225, 230, 233, 238, 260, 262, 264, 267, 282, 284, 317, 322, 337, 337, 351, 354, 381, 386, 386, 391, 395, 403, 422, 433, 441, 447, 520, 525, 536, 538, 552, 555, 562, 562, 700, 719, 725, 733], "q = (1/2, 0, 1/2)": [85, 85, 89, 89, 107, 107, 116, 116, 129, 129, 143, 143, 158, 158, 174, 174, 185, 185, 196, 196, 212, 212, 224, 224, 238, 238, 248, 248, 275, 275, 293, 293, 299, 299, 344, 344, 365, 365, 370, 370, 378, 378, 396, 396, 440, 440, 454, 454, 525, 525, 534, 534, 546, 546, 561, 561, 713, 713, 729, 729]}, "dispersion_cm-1": {"(ζ, 0, 0)": {"ζ = 0": [0, 0, 0, 93, 107, 113, 115, 129, 134, 144, 146, 153, 156, 161, 161, 165, 175, 184, 193, 206, 214, 219, 223, 233, 236, 243, 248, 271, 275, 278, 282, 286, 296, 301, 327, 340, 357, 358, 365, 373, 397, 401, 404, 410, 411, 428, 437, 440, 505, 511, 529, 531, 549, 555, 563, 565, 680, 690, 728, 747], "ζ = 1/4*": [55, 68, 87, 89, 101, 109, 120, 128, 136, 139, 140, 148, 152, 160, 164, 171, 173, 191, 196, 199, 210, 215, 219, 226, 240, 250, 256, 261, 265, 274, 287, 290, 301, 312, 338, 339, 355, 357, 367, 371, 390, 391, 398, 399, 427, 440, 442, 449, 515, 517, 535, 538, 547, 553, 560, 562, 699, 701, 729, 744], "ζ = 1/2": [72, 77, 83, 93, 107, 112, 116, 123, 132, 138, 141, 141, 163, 167, 171, 173, 189, 198, 199, 206, 207, 207, 218, 226, 236, 240, 253, 256, 267, 275, 278, 282, 312, 318, 335, 343, 361, 362, 370, 378, 380, 382, 393, 395, 442, 444, 450, 453, 529, 530, 538, 540, 547, 549, 551, 557, 719, 720, 731, 732]}, "(0, ζ, 0)": {"ζ = 0": [0, 0, 0, 93, 106, 113, 114, 127, 134, 143, 147, 151, 153, 161, 161, 167, 170, 189, 194, 210, 217, 217, 222, 228, 234, 243, 248, 262, 272, 281, 282, 291, 296, 300, 334, 340, 358, 365, 368, 378, 391, 401, 404, 409, 411, 416, 437, 442, 503, 521, 527, 534, 549, 555, 563, 567, 677, 686, 730, 746], "ζ = 1/4*": [51, 58, 88, 99, 104, 112, 119, 124, 132, 138, 142, 148, 150, 156, 161, 170, 179, 181, 197, 205, 213, 217, 223, 232, 237, 242, 249, 265, 270, 276, 277, 294, 302, 317, 333, 340, 348, 365, 374, 379, 389, 395, 405, 408, 413, 422, 439, 446, 511, 525, 530, 537, 546, 555, 565, 566, 687, 696, 728, 745], "ζ = 1/2": [85, 87, 92, 98, 103, 112, 112, 118, 132, 134, 136, 147, 153, 158, 179, 183, 185, 191, 191, 194, 212, 215, 225, 230, 233, 238, 260, 262, 264, 267, 282, 284, 317, 322, 337, 337, 351, 354, 381, 386, 386, 391, 395, 403, 422, 433, 441, 447, 520, 525, 536, 538, 552, 555, 562, 562, 700, 719, 725, 733]}, "(0, 0, ζ)": {"ζ = 0": [0, 0, 0, 93, 106, 113, 119, 128, 134, 144, 146, 153, 161, 161, 163, 165, 172, 184, 193, 206, 214, 217, 228, 232, 236, 243, 246, 271, 273, 278, 282, 286, 297, 302, 327, 340, 357, 358, 365, 377, 400, 401, 405, 409, 410, 417, 437, 440, 510, 511, 529, 532, 549, 553, 563, 567, 680, 685, 728, 747], "ζ = 1/4*": [34, 38, 73, 85, 94, 112, 121, 126, 133, 142, 142, 158, 159, 165, 169, 176, 177, 181, 186, 206, 208, 214, 226, 233, 238, 243, 245, 261, 270, 280, 281, 293, 297, 302, 330, 340, 355, 356, 367, 375, 398, 400, 408, 410, 415, 424, 436, 440, 511, 512, 531, 532, 546, 551, 563, 566, 689, 690, 730, 746], "ζ = 1/2": [62, 62, 71, 71, 113, 113, 124, 124, 135, 135, 150, 150, 158, 158, 170, 170, 185, 185, 199, 199, 214, 214, 221, 221, 241, 241, 250, 250, 271, 271, 290, 290, 300, 300, 336, 336, 355, 355, 370, 370, 398, 398, 409, 409, 427, 427, 436, 436, 512, 512, 533, 533, 546, 546, 565, 565, 697, 697, 738, 738]}}, "density_of_states": {"bin_width_cm-1": 40, "percent_of_modes": [0, 2, 9, 11, 10, 9, 8, 6, 6, 9, 5, 3, 2, 9, 2, 0, 0, 3, 3]}, "mean_frequency_cm-1": 317, "mean_frequency_by_element_cm-1": {"Sr": 137, "Ca": 186, "Y": 202, "Ru": 268, "O": 396}, "debye_temperature_of_the_mean_frequency_K": 608, "widest_gap_cm-1": 110, "branch_groups": [{"branches": 48, "range_cm-1": [0, 455], "kinetic_energy_percent": {"O": 51, "Sr": 12, "Ca": 12, "Y": 12, "Ru": 11}}, {"branches": 8, "range_cm-1": [503, 567], "kinetic_energy_percent": {"O": 94}}, {"branches": 4, "range_cm-1": [677, 747], "kinetic_energy_percent": {"O": 95}}], "zero_point_energy_meV_per_atom": 58.9, "vibrational_free_energy_meV_per_atom": {"50 K": 59, "100 K": 57, "200 K": 47, "298 K": 29, "600 K": -64, "1000 K": -244}, "vibrational_entropy_J_per_K_mol_atoms": {"50 K": 1.2, "100 K": 5.2, "200 K": 14.0, "298 K": 21.4, "600 K": 36.8, "1000 K": 49.1}, "isochoric_heat_capacity_J_per_K_mol_atoms": {"50 K": 3.1, "100 K": 8.9, "200 K": 16.5, "298 K": 20.1, "600 K": 23.5, "1000 K": 24.4}, "isochoric_specific_heat_at_298_K_J_per_g_K": 0.485, "mean_on_site_force_constant_N_per_m": {"Sr": 119, "Ca": 95, "Y": 254, "Ru": 556, "O": 175}, "rms_displacement_along_one_axis_at_298_K_Å": {"Sr": 0.083, "Ca": 0.091, "Y": 0.064, "Ru": 0.054, "O": 0.087}, "rms_displacement_along_one_axis_at_0_K_Å": {"Sr": 0.041, "Ca": 0.051, "Y": 0.034, "Ru": 0.029, "O": 0.059}, "rms_displacement_by_axis_at_298_K_Å": {"Sr": {"a": 0.083, "b": 0.083, "c": 0.084}, "Ca": {"a": 0.09, "b": 0.085, "c": 0.095}, "Y": {"a": 0.065, "b": 0.063, "c": 0.066}, "Ru": {"a": 0.054, "b": 0.053, "c": 0.055}, "O": {"a": 0.086, "b": 0.087, "c": 0.088}}}, "structure": {"cell": {"a": 5.656, "b": 5.798, "c": 9.804, "beta": 124.66}, "sites": [["Sr", "2a", 0, 0.21, 0], ["Ca", "2a", 0.4732, 0.3051, 0.5002], ["Y", "2a", 0.7402, 0.2457, 0.2508], ["Ru", "2a", 0.2392, 0.251, 0.7491], ["O", "2a", 0.014, 0.4519, 0.7938], ["O", "2a", 0.1139, 0.031, 0.3035], ["O", "2a", 0.3864, 0.4794, 0.1994], ["O", "2a", 0.4707, 0.0652, 0.6989], ["O", "2a", 0.5531, 0.2866, 0.9822], ["O", "2a", 0.9033, 0.2246, 0.5179]], "relaxed_in": "r²SCAN", "starting_structure": "a calculated one from the Materials Project"}, "ground_state": {"method": "r²SCAN", "program": "dft", "energy_above_hull_meV_per_atom": 17, "magnetic_order": "antiferromagnetic"}, "notes_on_the_results": {"notes": ["The zone's boundary is listed only where a wave doubles the cell. The softest mode there has 25% of its kinetic energy on O, 24% on Sr, 23% on Y and 19% on Ru, and moves the atoms mostly along a. O moves furthest.", "The forces are those of its calculated antiferromagnetic order at 0 K.", "The remaining notes are on the crystal's structure and ground state.", "In rougher runs, whose k-points may differ, another magnetic order lies only 0.8 meV per Ru above the one that is given, and has a gap in r²SCAN that is about 0.3 eV narrower.", "Without a U, the gap in r²SCAN of a compound with moments on an open d shell can be several times too narrow.", "The ground state leaves out spin–orbit coupling, which is strong on Ru, and can change or remove the moments, and with them the order and any gap."]}, "run_times": {"this_property": ["r²SCAN single point, 271 runs (spin-polarised): from 21 s (40 atoms, 48 k-points) to 2.9 min (80 atoms, 24 k-points) on 16 vCPUs, summing to 4.9 h.", "PBEsol+U single point, 2 runs (40 atoms, spin-polarised): 39 s (16 k-points) and 1.8 min (75 k-points) on 4 vCPUs (Intel Xeon).", "PBEsol+U relaxation (40 atoms, 16 k-points, spin-polarised, 6 steps): 1.9 min on 4 vCPUs (Intel Xeon 6975P-C).", "PBEsol+U single point with band energies, 2 runs (40 atoms, 75 k-points, spin-polarised): 6 s (bands at 51 k-points) and 7 s (bands at 69 k-points) on one H100 GPU.", "PBEsol+U DFPT permittivity and Born charges with their ground state (40 atoms, 32 k-points, 240-point k-mesh for the field's response in a reduced basis, spin-polarised): 13 min on 32 vCPUs (Intel Xeon).", "phonopy, phonon spectrum and thermal properties from given force constants (20 atoms): 5 s on 4 vCPUs (AMD EPYC).", "phonopy, phonon density of states from given force constants (20 atoms): 3 s on 4 vCPUs (AMD EPYC).", "phonopy, phonon dispersion from given force constants (20 atoms): 1 s on 4 vCPUs (AMD EPYC).", "Together these used 85 vCPU-hours and 13 s of an H100."]}}